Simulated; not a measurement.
{"formula": "KHg2Cl5", "space_group": "Cmcm", "property": "orbital make-up of the electronic states", "method": {"name": "r²SCAN+rVV10, with Löwdin's projections of the states", "program": "our DFT code", "known_error": "In our tests on 61 crystals, our DFT code and VASP agreed within 0.05 eV on a centre and 1 point on a share nine times in ten, but another choice of orbitals often changes a share by 10 to 60% of itself, and typically moves a centre by 0.1 eV, or by 0.3 for an early metal's d and 0.7 for a metal's p."}, "notes": ["Our DFT code projects the states on free atoms' orbitals, made orthogonal by Löwdin's method, and our own script averages over energy, so counts and shares are approximate.", "A shell's centre is the mean energy of the middle 80% of its filled states, over all its element's atoms, and its marks are the means around their 10% and 90% points. Its count includes its share of the bonds, so a formally empty shell has one too.", "Energies are from the valence-band top, and states are counted down to −17 eV. A shell may have gaps between its marks, so its centre is a mean and needn't be a level. Weight in a distant band can pull a mark far out, and the centre too.", "The shares of the highest filled and the lowest empty state are means over any states that are degenerate with them. Those within 0.3 eV can differ, since a flatter band nearby can outweigh that state.", "These states are calculated without spin–orbit coupling, which would split Hg 5d.", "The remaining notes are on the crystal's structure and ground state.", "The gap of a halide in r²SCAN+rVV10 is typically 25 to 35% too narrow, by our tests."], "caution": "Some of these results are doubtful; see the notes after them.", "structure": {"cell": {"a": 4.416, "b": 15.077, "c": 14.903}, "sites": [["K", "4c", 0, 0.2073, 0.25], ["Hg", "8f", 0, 0.102, 0.5766], ["Cl", "4c", 0, 0.8465, 0.25], ["Cl", "8f", 0, 0.0623, 0.1033], ["Cl", "8f", 0, 0.3131, 0.0589]], "relaxed_in": "r²SCAN+rVV10", "starting_structure": "a calculated one from the Alexandria database"}, "values": {"filled_shells": {"K 3p": {"electrons_per_atom": 6.0, "centre_eV": -11.85, "lower_mark_eV": -11.9, "upper_mark_eV": -11.8}, "Hg 5d": {"electrons_per_atom": 10.0, "centre_eV": -5.3, "lower_mark_eV": -5.8, "upper_mark_eV": -3.3}, "Cl 3p": {"electrons_per_atom": 5.6, "centre_eV": -1.64, "lower_mark_eV": -4.4, "upper_mark_eV": -0.6}}, "shares_within_0.3_eV_of_the_valence_band_top_percent": {"Cl 3p": 85, "Hg 5d": 14, "the rest": 1}, "shares_within_0.3_eV_of_the_conduction_band_bottom_percent": {"Cl 3p": 23, "the rest": 77}, "shares_of_the_highest_filled_state_percent": {"Cl 3p": 85, "Hg 5d": 15}, "shares_of_the_lowest_empty_state_percent": {"Cl 3p": 18, "the rest": 82}}, "ground_state": {"method": "r²SCAN+rVV10", "program": "our DFT code", "energy_above_hull_meV_per_atom": 94, "magnetic_order": "none"}, "notes_on_the_results": {"notes": ["The highest energy at which K 3p holds most of the states is −11.72 eV, and the next band begins 5.80 eV above that.", "The rest of the states lies in shells that aren't named, such as most elements' outer s, or in no orbital, as between the atoms. At the conduction-band bottom it is so large that the named shells are a poor description. Most metals' empty p shells aren't projected on, so their neighbours' counts and shares take in part of that weight."]}, "run_times": {"this_property": ["Our DFT code, r²SCAN+rVV10 single point with density of states (16 atoms, 108 k-points, 676-point k-mesh for the density of states): 75 s on 16 vCPUs (Intel Xeon)."]}}